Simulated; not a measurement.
{"formula": "Sr3C3H2", "space_group": "Cmcm", "property": "relaxed structure and formation energy", "method": {"name": "r²SCAN", "program": "dft", "known_error": "On compounds other than oxides and halides in our tests, it missed measured formation enthalpies by 0.06 eV per atom and volumes by 1.6% on average. Its competing phases and elements may have used any of our builds. Put on one zero, their energies agreed within 0.13 meV per atom in nine of ten, but about one magnetic run in fifty ended in another state."}, "notes": ["A learned potential took the relaxation's first steps, and DFT finished it. No distortion of lower symmetry was looked for, except any that an order of spins or orbitals brings, so the crystal may be unstable against one.", "The hull is built from a list of measured and predicted phases of these elements, in the same method. Most of those were relaxed by a learned potential and then loosely by DFT, which in a few left the potential's cell as it was.", "The formation energy leaves out zero-point energy, which matters with so much hydrogen.", "A label such as Sr1 counts that element's sites, in the structure's order.", "Our list of phases has no other structure of this formula, so none was compared.", "The gap in r²SCAN is typically 20 to 30% too narrow, by our tests."], "structure": {"cell": {"a": 3.947, "b": 12.871, "c": 11.565}, "sites": [["Sr", "4c", 0, 0.0988, 0.25], ["Sr", "8f", 0, 0.3565, 0.0702], ["C", "4c", 0, 0.7376, 0.25], ["C", "8f", 0, 0.2732, 0.636], ["H", "4a", 0, 0, 0], ["H", "4c", 0, 0.4728, 0.25]], "relaxed_in": "r²SCAN", "before_relaxation": {"source": "a guess, made by putting other elements into another crystal's structure, and relaxing or resizing it with learned potentials", "space_group": "Cmcm", "cell": {"a": 3.95, "b": 12.993, "c": 11.485}, "sites": [["Sr", "4c", 0, 0.1008, 0.25], ["Sr", "8f", 0, 0.3552, 0.0711], ["C", "4c", 0, 0.7373, 0.25], ["C", "8f", 0, 0.2735, 0.6352], ["H", "4a", 0, 0, 0], ["H", "4c", 0, 0.4721, 0.25]]}}, "values": {"formation_energy_eV_per_atom": -0.361, "energy_above_hull_meV_per_atom": 0, "cohesive_energy_eV_per_atom": 4.47, "band_gap_eV": 1.11, "gap_is_direct": false, "least_direct_gap_eV": 1.56, "density_g_per_cm3": 3.4, "volume_Å3_per_atom": 18.36, "magnetic_order": "none", "dimensions_of_bonding": 3, "is_polar": false, "nearest_neighbours_Å": {"C–C": 1.33, "Sr–H": 2.55}, "neighbours": {"Sr1": "4 H (2 at 2.55 and 2 at 3.16 Å) and 6 C (2 at 2.66 and 4 at 2.89 Å)", "Sr2": "3 H (1 at 2.56 and 2 at 2.82 Å) and 3 C (1 at 2.61 and 2 at 2.69 Å) [SrH₃C₃ octahedron, uneven bonds, angles 81 to 98°; 2 more C at 3.25 Å]", "C1": "2 C at 1.33 Å (168° apart) and 2 Sr at 2.66 Å", "C2": "1 C at 1.33 Å and 5 Sr (1 at 2.61, 2 at 2.69 and 2 at 2.89 Å)", "H1": "6 Sr (4 at 2.82 and 2 at 3.16 Å)", "H2": "4 Sr (2 at 2.55 and 2 at 2.56 Å)"}, "shortest_distances_of_other_pairs_Å": {"Sr–Sr": 3.75}, "lowest_mixture_of_other_formulas": [{"formula": "Sr2C3", "space_group": "C2/m", "share_of_atoms": 0.625, "formation_energy_eV_per_atom": -0.172, "structure_is_from": "our own calculations"}, {"formula": "SrH2", "space_group": "Pnma", "share_of_atoms": 0.375, "formation_energy_eV_per_atom": -0.661, "structure_is_from": "the Materials Project"}], "energy_above_that_mixture_meV_per_atom": -5}, "notes_on_the_results": {"notes": ["Through its 6 C and 4 H, Sr1 shares faces with 2 Sr, edges with 10 Sr, and corners with 6 Sr. Through its 3 C and 3 H, Sr2 shares edges with 10 Sr, and corners with 5 Sr (Sr–H/C–Sr 108 to 180°).", "The formation energy is relative to fcc Sr (ferromagnetic in r²SCAN, unlike the real metal; the moments lower that metal by about 8 meV per Sr atom), graphite and H₂ molecules.", "The relaxed crystal is itself among the listed phases, one built by analogy with a form of Ca₃C₃Cl₂.", "No moments survive from a start with parallel spins.", "The band gap is indirect, from the zone-boundary point k = (0, 1, 0) to a point near k = (0.4, 0, 0). The least direct gap lies at Γ. Here k is in the reciprocal axes of the conventional cell."]}, "run_times": {"relaxation_and_ground_state": ["The learned potential PET-MAD, first guess at the structure, which DFT may not use (16 atoms): 11 s on 4 vCPUs (AMD EPYC).", "r²SCAN single point (16 atoms, 40 k-points, spin-polarised): 14 s on 4 vCPUs (AMD EPYC).", "r²SCAN relaxation (16 atoms, 40 k-points, 7 steps): 11 s on 4 vCPUs (AMD EPYC).", "r²SCAN relaxation (16 atoms, 180 k-points, 2 steps): 7 s on 16 vCPUs (AMD EPYC).", "r²SCAN single point with band energies (16 atoms, 40 k-points, bands at 51 k-points): 5 s on 16 vCPUs (AMD EPYC).", "r²SCAN single point with band energies, 2 runs (16 atoms, 40 k-points): 10 s (bands at 11 k-points) and 14 s (bands at 36 k-points) on 4 vCPUs (AMD EPYC).", "Together these used 7.2 vCPU-minutes."]}}